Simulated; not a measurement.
{"formula": "Al2O3", "space_group": "Pna2_1", "property": "point defect", "of": {"defect": "N on O's site", "site": ["O", "4a", 0.0204, 0.8243, 0.1288]}, "method": {"name": "HSE06 supercell at one k-point, with the atoms held where r²SCAN left them after a search in PBEsol, and corrected for its size", "program": "VASP 6.6.1, with our DFT code for the band gap and the permittivities, and pydefect 0.10.1 for the correction", "known_error": "Only two deep acceptors' levels were checked, which were 0.06 and 0.13 eV deeper than measured."}, "notes": ["Only the nearest neighbours are listed, so longer bonds may be left out.", "The remaining notes are on the crystal's structure and ground state.", "A real form can lie above another if it is made at high pressure or temperature. DFT can also misrank two forms, as r²SCAN puts rutile above anatase, and hcp Co above bcc.", "The gap in r²SCAN is typically 20 to 30% too narrow, by our tests."], "caution": "Some of these results are doubtful; see the notes after them.", "structure": {"cell": {"a": 4.837, "b": 8.312, "c": 8.937}, "sites": [["Al", "4a", 0.1732, 0.0305, 0], ["Al", "4a", 0.1837, 0.66, 0.0098], ["Al", "4a", 0.1861, 0.346, 0.7881], ["Al", "4a", 0.177, 0.3476, 0.2007], ["O", "4a", 0.0204, 0.8243, 0.1288], ["O", "4a", 0.0216, 0.4881, 0.6353], ["O", "4a", 0.0186, 0.1685, 0.1411], ["O", "4a", 0.1567, 0.6686, 0.3742], ["O", "4a", 0.157, 0.999, 0.4054], ["O", "4a", 0.1567, 0.3388, 0.3997]], "relaxed_in": "r²SCAN", "starting_structure": "a measured one from the Crystallography Open Database"}, "values": {"host_band_gap_eV": 7.0, "stable_charges": [0, -1], "further_charges_may_be_stable": true, "transition_levels": [{"charges": "0/-1", "above_valence_band_eV": 1.98, "below_conduction_band_eV": 5.01}]}, "ground_state": {"method": "r²SCAN", "program": "our DFT code", "energy_above_hull_meV_per_atom": 25, "magnetic_order": "none"}, "notes_on_the_results": {"notes": ["Charges from +1 to −1 were calculated, in a supercell of 80 atoms whose images lie 9.6 Å apart. There, at one mean-value k-point, away from Γ, VASP relaxed eight defect structures with PBEsol, and then, with r²SCAN, the best at each charge that the defect held. A relaxation stops, often at its first step in the second functional, once it is predicted to gain under 4 meV more in the first or 8 meV in the second, and that gain is counted. One that runs out of steps may have up to 50 meV left. The size correction (after Kumagai and Oba) uses a static permittivity of 11.0 to 11.5 by axis. Of three sites it is on the one that is lowest at a charge of −1, by 0.02 and 0.70 eV in PBEsol. Its other charges were started only there, and on another site its levels may differ. Of the six sites that O has, only three were calculated.", "VASP then ran HSE06 on three of the defect's structures and on the perfect cell, with the atoms held. Those are the states that were stable in r²SCAN or might become so, and the hybrid hasn't tested any other charge. The valence-band top is the perfect cell's highest level, moved by r²SCAN's step from its k-point to the true top, and the gap of 7.0 eV is HSE06's by our DFT code.", "The study in r²SCAN has these doubts. At a charge of +1, but for the move of the valence-band top to HSE06's, holes are bound hardly more deeply than in the perfect crystal, if at all, and may lie on the host. So that charge isn't counted. Whether a charge more positive than 0 is stable isn't known, since that turns on an energy that this method can't give. The hybrid ran only on its structures, so a level beside a charge of +1 isn't settled here either.", "As the Fermi level rises through the gap, the defect's charge goes from 0 to −1. (0/−1) lies 1.98 eV above the valence-band top and 5.01 eV below the conduction-band bottom. No positive state was found to be stable in the gap (though the crossing (+1/0) lies only 0.04 eV inside the valence band).", "Counting from the valence-band top, the study from r²SCAN's energies, in the same gap, has (+1/0) at 0.51 eV; (0/−1) at 2.17 eV. Not all of that study's levels are settled.", "At a charge of −1, it has 5 Al at 1.90 to 2.11 Å, where O had 5 Al at 1.90 to 2.24 Å. At a charge of 0, with one unpaired electron and 70% of the atoms' spin on one N, it has 5 Al at 1.98 to 2.29 Å, where O had 5 Al at 1.90 to 2.24 Å.", "At a charge of +1, HSE06 leaves a force of 0.8 eV/Å, net of any in the perfect cell, on an atom of a localised state that misses being stable by 0.04 eV, so that state might gain up to some tenths of an eV by relaxing.", "HSE06 often makes so wide a gap too narrow, by a few tenths of an eV or, in the widest, by over 2 eV, so levels may lie further from one edge or both than is given, and one just inside the true gap may be missed.", "The remaining notes are on the crystal's structure and ground state.", "The crystal lies 25 meV per atom above another structure of this formula, a measured one (COD 2300448) in space group R-3c."]}, "run_times": {"this_property": ["Our DFT code, r²SCAN single point (40 atoms, 24 k-points): 17 s on 4 vCPUs (AMD EPYC).", "Our DFT code, HSE06 single point (40 atoms, 16 k-points): 67 s on 16 vCPUs (AMD EPYC).", "Our DFT code, r²SCAN single point with band energies (40 atoms, 54 k-points, bands at 4 k-points): 10 s on 16 vCPUs (AMD EPYC).", "Our DFT code, r²SCAN DFPT Γ-point phonons, permittivity and Born charges with their ground state (40 atoms, 24 k-points, further k-points of its own for the field's response): 94 s on 16 vCPUs (AMD EPYC).", "pydefect, finite-size charge corrections, 10 runs: 2 s each on 4 vCPUs, summing to 20 s.", "Its runs, timed or not, include those on the perfect crystal, and the semilocal search for the defect's structures."]}}